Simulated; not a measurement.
{"formula": "Sc2Ti2GeSi", "space_group": "P4mm", "property": "pair of antisites", "of": {"defect": "Ge and Si on each other's sites", "charge": 0}, "method": {"name": "r²SCAN supercell, relaxed in a fixed cell", "program": "dft", "known_error": "It wasn't checked against measurement; in our tests larger cells changed it by up to 0.52 eV, and may change it by more where the two atoms aren't neighbours or leave their sites."}, "notes": ["Two nearby atoms of unlike elements, from among Ge, Sc, Si and Ti, were exchanged in an antiferromagnetic supercell of 96 atoms that repeats every 11.0 Å, and all atoms were relaxed in the fixed cell.", "An element's sites are numbered in the order in which the structure lists them.", "The remaining notes are on the crystal's structure and ground state.", "r²SCAN can give a metal moments that are too large, or that the real one lacks, and can choose the wrong order."], "structure": {"cell": {"a": 3.895, "c": 7.277}, "sites": [["Sc", "1a", 0, 0, 0], ["Sc", "1b", 0.5, 0.5, 0.3059], ["Ti", "2c", 0.5, 0, 0.6576], ["Ge", "1a", 0, 0, 0.3937], ["Si", "1b", 0.5, 0.5, 0.9122]], "relaxed_in": "r²SCAN", "starting_structure": "a calculated one from the Open Quantum Materials Database"}, "values": {"energy_to_exchange_two_nearby_atoms_eV": 0.0}, "ground_state": {"method": "r²SCAN", "program": "dft", "energy_above_hull_meV_per_atom": 0, "magnetic_order": "antiferromagnetic"}, "notes_on_the_results": {"notes": ["The cheapest pair is Ge–Si (4.67 Å), whose exchange takes 0.00 eV.", "The mean distance to the atoms that were nearest to each site goes from 2.79 to 2.77 Å with Si on Ge's site (5 Sc and 4 Ti, which end at 2.69 to 2.88 Å) and from 2.77 to 2.79 Å with Ge on Si's site (5 Sc and 4 Ti).", "A learned potential (PET-OMat) gave DFT its first guesses, and found no other low minimum by pushing the atoms around this pair, leaving aside any in which it goes back. Also relaxed: Ge–Si (4.46 Å), at the same energy; Sc1–Ti (3.16 Å), 0.80 eV higher; Sc2–Ti (3.22 Å), 0.95 eV higher. Part of that comparison is only on the relaxation's coarser k-points. Further pairs were relaxed only with that potential, which puts Si–Ti (2.69 Å), Ge–Ti (2.74 Å), Sc1–Si (2.83 Å) and 3 more higher, though it can misrank them."]}, "run_times": {"this_property": ["The learned potential PET-OMat, relaxations of a supercell with an antisite pair (96 atoms, 10 defect positions): 35 s on 16 vCPUs (AMD EPYC).", "r²SCAN relaxation in a fixed cell, 5 runs (96 atoms, 8 k-points, spin-polarised, 4 steps): 2.2 to 8.8 min each on 16 vCPUs, summing to 21 min.", "r²SCAN single point, 9 runs (spin-polarised): from 36 s (12 atoms, 768 k-points) to 27 min (96 atoms, 96 k-points) on 16 vCPUs, summing to 55 min.", "r²SCAN single point (12 atoms, 64 k-points, spin-polarised): 29 s on 4 vCPUs (Intel Xeon).", "Together these used 20 vCPU-hours.", "Its runs, timed or not, include those on the perfect crystal."]}}